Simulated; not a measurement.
{"formula": "Hg2NiF8", "space_group": "C2/m", "property": "refractive index and optical absorption", "method": {"name": "r²SCAN+U+rVV10 by independent particles, moved to HSE06's gap, without excitons, local fields, phonons or spin–orbit coupling", "program": "dft"}, "notes": ["If p, d or f levels of Hg form a band edge, spin–orbit coupling mixes them, which can brighten a weak or forbidden transition, though not one that parity forbids, and can shrink the spread between polarisations.", "The onsets share the error of HSE06's gap. In our tests on eight compounds of Cr, Fe, Co or Ni without moments, HSE06's gap was always wider than the measured one, by 0.5 to 2.3 eV, about as much as it lay above plain r²SCAN's.", "Coordinates of k are in the reciprocal axes of the conventional cell.", "The remaining notes are on the crystal's structure and ground state.", "In a compound of low-spin Fe, Co or Ni without moments, the gap in r²SCAN+U+rVV10 can be too wide as well as too narrow."], "caution": "Some of these results are doubtful; see the notes after them.", "values": {"refractive_index_at_long_wavelengths": 2.03, "electronic_permittivity": 4.12, "refractive_index_at_589_nm": 2.22, "refractive_index_at_589_nm_by_polarisation": {"at 36° from c": 2.07, "along b": 2.15, "at 17° from a": 2.42}, "birefringence_at_long_wavelengths": 0.191, "birefringence_at_589_nm": 0.345, "abbe_number": null, "onset_of_direct_absorption_at_1_per_μm_eV": 2.53, "onset_above_band_gap_eV": 0.14, "onset_of_direct_absorption_at_10_per_μm_eV": 2.95, "direct_absorption_at_589_nm_per_μm": 0, "efficiency_of_an_ideal_solar_cell_0.5_μm_thick_by_direct_absorption_percent": 11.5}, "structure": {"cell": {"a": 9.195, "b": 7.184, "c": 4.49, "beta": 108.94}, "sites": [["Hg", "4i", 0.3363, 0, 0.6451], ["Ni", "2a", 0, 0, 0], ["F", "4i", 0.1156, 0, 0.7529], ["F", "4i", 0.4056, 0, 0.1968], ["F", "8j", 0.1245, 0.1725, 0.2399]], "relaxed_in": "r²SCAN+U+rVV10 (U = 2.4 eV on Ni)", "starting_structure": "a calculated one from the Alexandria database"}, "ground_state": {"method": "r²SCAN+U+rVV10", "program": "dft", "energy_above_hull_meV_per_atom": 11, "magnetic_order": "none"}, "notes_on_the_results": {"notes": ["The shift to HSE06's gap, of 1.16 eV, is probably set by d or f levels. It would then be false for the other transitions, and this spectrum far from the real one.", "Every transition is moved up by 1.16 eV, which makes the least direct gap 2.46 eV, as in HSE06. The band gap in HSE06 is 2.39 eV, and without phonons nothing is absorbed between the two.", "The transition across r²SCAN+U+rVV10's least direct gap, at a point near k = (0.44, 0, −0.28), is forbidden or nearly so: its Kane energy 2|p|²/m is under 0.01 eV. No transition at that point up to 3.0 eV higher has a mean Kane energy of 1 eV.", "Some polarisation reaches 1 per μm at 2.51 eV, and at 2.67 eV all of them do, a spread of 0.16 eV. The first polarisation lies at 29° from a and the last at 34° from c, 76° apart.", "Up to 9 eV, the mean ε₂, smoothed by 0.1 eV, has peaks of 6.2 at 4.0 eV, 3.6 at 5.8 eV and 2.5 at 6.9 eV.", "The mean index rises by 0.3859 from 656 to 486 nm, for an Abbe number of 3.2, which doesn't count, since the crystal absorbs at or near those wavelengths.", "Sunlight (AM1.5G) offers 7.7 mA/cm² above the band gap of 2.39 eV, of which a film 500 nm thick on a mirror, with no reflection at its front, absorbs 6.0 by direct transitions. With only the radiative loss of a perfect absorber with that gap, a film's efficiency would be 11.5%.", "Spin–orbit coupling, which is left out, narrows the band gap by 0.08 eV, and may move the onsets by as much.", "If this gap lies between the filled and the empty d levels of Ni, HSE06 may overstate it, since in pyrite it sets such levels over 1 eV farther apart than GW does (Zhang and Jiang, 2021, Front. Chem. 9, 747972). The onsets would then be too high, and the index too low.", "The remaining notes are on the crystal's structure and ground state.", "The crystal's relaxation moved far from the starting structure.", "The crystal's strongest bonds, judged by their lengths, formed layers before its relaxation, and now form a three-dimensional network."], "on_the_method": {"known_error": "In our test on pyrite, in which so large a shift was set by d levels, this method put the edge of absorption over 1 eV too high."}}, "run_times": {"this_property": ["HSE06 single point with band energies (11 atoms, 126 k-points, bands at 11 k-points): 20 s on 16 vCPUs (AMD EPYC).", "r²SCAN+U+rVV10 single point with independent-particle optics (11 atoms, 288 k-points, 94 bands, k·p interpolation between the k-points): 13 s on 16 vCPUs (AMD EPYC).", "r²SCAN+U+rVV10 single point with independent-particle optics (11 atoms, 288 k-points, 1 k-point for the optics, 20 empty bands): 9 s on 16 vCPUs (AMD EPYC).", "Together these used 11 vCPU-minutes."]}}